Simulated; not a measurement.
{"formula": "Re6RhPt", "space_group": "P-6m2", "property": "orbital make-up of the electronic states", "method": {"name": "r²SCAN, with Löwdin's projections of the states", "program": "our DFT code", "known_error": "In our tests on 61 crystals, our DFT code and VASP agreed within 0.05 eV on a centre and 1 point on a share nine times in ten, but another choice of orbitals often changes a share by 10 to 60% of itself, and typically moves a centre by 0.1 eV, or by 0.3 for an early metal's d and 0.7 for a metal's p."}, "notes": ["Our DFT code projects the states on free atoms' orbitals, made orthogonal by Löwdin's method, and our own script averages over energy, so counts and shares are approximate.", "A shell's centre is the mean energy of the middle 80% of its filled states, over all its element's atoms, and its marks are the means around their 10% and 90% points. Its count includes its share of the bonds, so a formally empty shell has one too.", "Energies are from the Fermi level, and states are counted down to −12 eV. A shell may have gaps between its marks, so its centre is a mean and needn't be a level. Weight in a distant band can pull a mark far out, and the centre too.", "Densities of states are of both spins, and are converged to about 5%, except beside narrow peaks and in dips. Those at the Fermi level are averaged over about 0.1 eV, so beside a steep edge they take in its tail.", "The rest of the states lies in shells that aren't named, such as most elements' outer s, or in no orbital, as between the atoms. Most metals' empty p shells aren't projected on, so their neighbours' counts and shares take in part of that weight.", "These states are calculated without spin–orbit coupling, which would split Pt 5d and Re 5d."], "values": {"filled_shells": {"Re 5d": {"electrons_per_atom": 5.9, "centre_eV": -3.17, "lower_mark_eV": -6.2, "upper_mark_eV": -0.8}, "Rh 4d": {"electrons_per_atom": 8.2, "centre_eV": -3.04, "lower_mark_eV": -5.5, "upper_mark_eV": -0.9}, "Pt 5d": {"electrons_per_atom": 8.7, "centre_eV": -4.51, "lower_mark_eV": -6.6, "upper_mark_eV": -1.7}}, "states_at_the_fermi_level_per_eV_per_atom": 0.51, "mean_states_per_eV_per_atom_in_ranges_from_the_fermi_level": {"−1.5 to 0 eV": 0.94, "−0.3 to 0 eV": 0.82, "0 to 0.3 eV": 0.29, "0 to 1.5 eV": 0.42}, "shares_at_the_fermi_level_percent": {"Re 5d": 72, "Rh 4d": 9, "Pt 5d": 4, "the rest": 14}, "states_at_the_fermi_level_per_eV_per_atom_of_its_element": {"Re 5d": 0.49, "Rh 4d": 0.38, "Pt 5d": 0.18}}, "structure": {"cell": {"a": 5.532, "c": 4.387}, "sites": [["Re", "3j", 0.5073, 0.4927, 0], ["Re", "3k", 0.8269, 0.1731, 0.5], ["Rh", "1a", 0, 0, 0], ["Pt", "1d", "1/3", "2/3", 0.5]], "relaxed_in": "r²SCAN", "starting_structure": "a calculated one from the Open Quantum Materials Database"}, "ground_state": {"method": "r²SCAN", "program": "our DFT code", "energy_above_hull_meV_per_atom": 0, "magnetic_order": "none"}, "notes_on_the_results": {"notes": ["Within 1.5 eV of the Fermi level the density of states, per eV and atom and averaged over about 0.1 eV, is highest (1.18) at −1.25 eV. Within 1.5 eV of the Fermi level it is lowest (0.21) at +0.25 eV."]}, "run_times": {"this_property": ["Our DFT code, r²SCAN single point with density of states (8 atoms, 8×8×8 k-mesh, 2,940-point k-mesh for the density of states): 1.9 min on 4 vCPUs (Intel Xeon)."]}}